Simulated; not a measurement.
{"formula": "NbFeRuAl", "space_group": "F-43m", "property": "Raman spectrum", "method": {"name": "harmonic modes at Γ, from force constants, Born charges and Raman tensors by perturbation theory in r²SCAN, with Placzek's formula for a powder's areas at 532 nm and 300 K, off resonance", "program": "The DFT code, with our own scripts for the modes, their symmetries and their areas", "known_error": "In our tests on 40 insulators, half of 110 measured Raman lines were met within 1.4%, and nine in ten within 7%."}, "notes": ["Strongest means of largest area. Widths aren't calculated, and a narrow line may stand taller.", "The remaining notes are on the crystal's structure and ground state.", "r²SCAN puts the magnetic metals Cr, Fe and Co too low in energy beside many of their compounds, so one that has been made can seem unstable, most of all where that element is among its competing phases.", "In an intermetallic compound, boride, carbide or silicide of a transition metal, the gap in r²SCAN can be too wide as well as too narrow."], "caution": "Some of these results are doubtful; see the notes after them.", "structure": {"cell": {"a": 6.032}, "sites": [["Nb", "4a", 0, 0, 0], ["Fe", "4c", 0.25, 0.25, 0.25], ["Ru", "4d", 0.75, 0.75, 0.75], ["Al", "4b", 0.5, 0.5, 0.5]], "relaxed_in": "r²SCAN", "starting_structure": "a calculated one from the Open Quantum Materials Database"}, "values": {"lines_allowed_by_symmetry": 3, "strongest_line_cm-1": null, "strongest_line_percent_of_area": null, "strongest_line_efficiency_1e-9_per_cm_per_sr": null, "total_efficiency_1e-9_per_cm_per_sr": null, "lines": [{"frequency_cm-1": 222, "symmetry": "T2", "area_percent_of_strongest": null, "kinetic_energy_and_motion": "Nb 62%, Ru 19%, Fe 18%"}, {"frequency_cm-1": 270, "symmetry": "T2", "area_percent_of_strongest": null, "kinetic_energy_and_motion": "Fe 58%, Ru 41%"}, {"frequency_cm-1": 324, "symmetry": "T2", "area_percent_of_strongest": null, "kinetic_energy_and_motion": "Al 90%"}], "optical_modes_by_where_symmetry_allows_them": {"Raman and infrared": "3T2"}, "mean_electronic_permittivity": null}, "ground_state": {"method": "r²SCAN", "program": "dft", "energy_above_hull_meV_per_atom": 36, "magnetic_order": "none"}, "notes_on_the_results": {"notes": ["In r²SCAN the crystal has almost no gap, so any laser would be in resonance.", "In r²SCAN the least direct gap is only 0.25 eV, under our limit of 0.3 eV, below which the response to a field may not be converged.", "In r²SCAN the least direct gap is only 0.25 eV, under our limit of 0.7 eV, below which a response of third order depends strongly on the gap, and may not be converged. So the lines' areas, the permittivity and any longitudinal frequency are unsettled, and nothing that rests on them counts as a value.", "By the unsettled areas, the line of largest area, at 270 cm⁻¹ and of symmetry T2, has an efficiency of 86858 × 10⁻⁹ per cm and steradian, and 100% of the area of all the transverse lines. Together, they have 87207 × 10⁻⁹ per cm and steradian.", "With a least direct gap of only 0.25 eV in r²SCAN, the Raman strengths are rough, and in our test a gap of 1.2 eV gave ZnO the wrong strongest line. They grow fast as a gap narrows, so any error in the gap shows in them, and a laser of 2.33 eV that is near the real gap, or above it, gives other strengths, by resonance.", "Polar modes are given at their transverse frequencies, with only the Raman area that is scattered within about 15 cm⁻¹ of those. Their longitudinal and oblique waves scatter at other frequencies, up to 350 cm⁻¹, and are left out of the lines, the total and the shares.", "A separate calculation of its harmonic spectrum, by frozen waves, found no imaginary mode at its own wavevectors."]}, "run_times": {"this_property": ["r²SCAN DFPT Γ-point phonons with their ground state (4 atoms, 9×9×9 k-mesh): 24 s on 4 vCPUs (Intel Xeon).", "r²SCAN DFPT Γ-point phonons, permittivity and Born charges with their ground state (4 atoms, 9×9×9 k-mesh, 14×14×14 k-mesh for the density and further k-points of its own for the field's response): 75 s on 4 vCPUs (Intel Xeon).", "r²SCAN DFPT Raman tensors and χ⁽²⁾ with their ground state (4 atoms, 6×6×6 k-mesh, 10×10×10 k-mesh for the density and further k-points of its own for the field's response): 3.1 min on 16 vCPUs (Intel Xeon).", "Together these used 56 vCPU-minutes."]}}